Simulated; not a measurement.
{"series": "CFCO*, on the clean faces of conductors", "what_changes": "the face", "about": "These values are gathered from the members' own records, and the series may have further members that aren't given here. A pair of members is compared in the methods that have both. The methods disagree on it if two put it in opposite orders, each by more than any stated margin, and it's otherwise too close to tell if one is within that margin. Signs are counted likewise. A percentage is null where the mean size is within the margin. Agreement between methods doesn't show that they're right.", "quantities": [{"quantity": "the energy of H2O(g) + 2 CH4(g) + HF(g) → CFCO* + 5.5 H2(g), in eV", "methods_and_checks": ["Plane-wave PAW DFT. rev-vdW-DF2 made the structures and vibrations, from starts that learned potentials proposed, and r²SCAN+rVV10, optB88-vdW and RPBE are single points on those structures. optB88-vdW is close kin to rev-vdW-DF2, so their agreement shows little, and RPBE has no dispersion, so it binds large fragments too weakly. A star marks what is adsorbed. Each fragment is alone in its cell on a clean face, where a film that grows is crowded and rough. Energies are electronic, with no zero-point energy unless they say so. Against 9 binding energies of H, O and small molecules on Ru, Rh and Ir, derived from measurements, the mean absolute error was 0.33 eV (29% of the mean size) in rev-vdW-DF2, 0.49 (43%) in r²SCAN+rVV10, 0.33 (29%) in optB88-vdW and 0.29 (25%) in RPBE. In rev-vdW-DF2, all of them were too strong. RPBE's error is mostly that of NH₃ and two alkanes, which it binds too weakly or not at all. In rev-vdW-DF2, 7 differences between them of over 0.2 eV (0.61 on average) were 25% off, and 100% had the right sign. So rev-vdW-DF2 missed our pass mark (0.2 eV and 25%, with differences under 50% off and 85% right in sign). Trends between faces are barely tested. No measured case had a halogen, a precursor or a large ligand, or was on Mo or a compound."], "members": [{"member": "Cu(111)", "rev-vdW-DF2": 5.08, "r²SCAN+rVV10": 5.27, "optB88-vdW": 5.03, "RPBE": 6.04}, {"member": "Rh(211)", "rev-vdW-DF2": 2.7, "r²SCAN+rVV10": 2.84, "optB88-vdW": 2.72, "RPBE": 3.94}, {"member": "Ru(0001)", "rev-vdW-DF2": 3.06, "r²SCAN+rVV10": 3.33, "optB88-vdW": 3.11, "RPBE": 4.18}], "agreement": {"margin": 0.05, "all methods but RPBE": {"on_each_member's_sign": {"agree": 3, "disagree": 0}, "on_each_pair's_order": {"agree": 3, "disagree": 0}}, "all methods": {"on_each_member's_sign": {"agree": 3, "disagree": 0}, "on_each_pair's_order": {"agree": 3, "disagree": 0}}, "r²SCAN+rVV10 against rev-vdW-DF2": {"on_each_member's_sign": {"agree": 3, "disagree": 0}, "on_each_pair's_order": {"agree": 3, "disagree": 0}, "mean_difference": 0.2, "mean_absolute_difference_as_percent_of_the_mean_size": 5.5, "mean_absolute_difference_in_changes_between_members_as_percent_of_their_mean_size": 5.5}, "optB88-vdW against rev-vdW-DF2": {"on_each_member's_sign": {"agree": 3, "disagree": 0}, "on_each_pair's_order": {"agree": 3, "disagree": 0}, "mean_difference": 0.00667, "mean_absolute_difference_as_percent_of_the_mean_size": 1.1, "mean_absolute_difference_in_changes_between_members_as_percent_of_their_mean_size": 4.2}, "RPBE against rev-vdW-DF2": {"on_each_member's_sign": {"agree": 3, "disagree": 0}, "on_each_pair's_order": {"agree": 3, "disagree": 0}, "mean_difference": 1.11, "mean_absolute_difference_as_percent_of_the_mean_size": 30.6, "mean_absolute_difference_in_changes_between_members_as_percent_of_their_mean_size": 11.8}}}]}